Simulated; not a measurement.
{"formula": "C6H5FN2O4", "space_group": "Pc", "property": "refractive index and optical absorption", "method": {"name": "r²SCAN+rVV10 by independent particles, moved to HSE06's gap, without excitons, local fields, phonons or spin–orbit coupling", "program": "dft", "known_error": "In our tests on three crystals of molecules or rare-gas atoms the refractive index was 6 to 9% too high, partly because their relaxed cells are denser than the measured ones."}, "notes": ["Local fields, which are strong in a molecule or a molecular ion, would lower the index most along its bonds, and can halve the birefringence, though they hardly changed a carbonate's.", "The onsets rest on HSE06's gap, which is too narrow in such crystals, and leave out excitons, which lower a real edge and so take back much of that error, or reverse it. In our two tests, that gap lay 0.3 and 0.4 eV above the measured edge of absorption.", "The remaining notes are on the crystal's structure and ground state.", "In a crystal of molecules, the gap in r²SCAN+rVV10 was typically 35 to 45% narrower than by G₀W₀ in our tests."], "caution": "The crystal's structure or ground state is in some doubt; see the notes after the results.", "structure": {"cell": {"a": 6.574, "b": 5.096, "c": 11.563, "beta": 85.55}, "sites": [["C", "2a", 0, -0.0325, 0], ["C", "2a", 0.0588, 0.2309, 0.5889], ["C", "2a", 0.1339, 0.2333, 0.3196], ["C", "2a", 0.2969, 0.1504, 0.8867], ["C", "2a", 0.4364, 0.0475, 0.2055], ["C", "2a", 0.4365, 0.1496, 0.7951], ["H", "2a", -0.0083, 0.164, 0.0372], ["H", "2a", 0.2678, 0.378, 0.1693], ["H", "2a", 0.2963, 0.3007, 0.9526], ["H", "2a", 0.8474, 0.0818, 0.4759], ["H", "2a", 0.9758, 0.3635, 0.7408], ["O", "2a", 0.1947, 0.3918, 0.5673], ["O", "2a", 0.5503, 0.0635, 0.1175], ["O", "2a", 0.9492, 0.2113, 0.6874], ["O", "2a", 0.9994, 0.4036, 0.3305], ["N", "2a", 0.1447, 0.0341, 0.3987], ["N", "2a", 0.2793, 0.2299, 0.2291], ["F", "2a", 0.5764, 0.3394, 0.7842]], "relaxed_in": "r²SCAN+rVV10", "starting_structure": "a measured one from the Crystallography Open Database"}, "values": {"refractive_index_at_long_wavelengths": 1.62, "electronic_permittivity": 2.64, "refractive_index_at_589_nm": 1.66, "refractive_index_at_589_nm_by_polarisation": {"at 40° from a": 1.49, "along b": 1.59, "at 44° from c": 1.86}, "birefringence_at_long_wavelengths": 0.325, "birefringence_at_589_nm": 0.369, "abbe_number": 26, "onset_of_direct_absorption_at_1_per_μm_eV": 4.66, "onset_above_band_gap_eV": 0.04, "onset_of_direct_absorption_at_10_per_μm_eV": 4.66, "direct_absorption_at_589_nm_per_μm": 0, "efficiency_of_an_ideal_solar_cell_0.5_μm_thick_by_direct_absorption_percent": 0.0}, "ground_state": {"method": "r²SCAN+rVV10", "program": "dft", "energy_above_hull_meV_per_atom": 210, "magnetic_order": "none"}, "notes_on_the_results": {"notes": ["Every transition is moved up by 0.93 eV, which makes the least direct gap 4.66 eV, as in HSE06. The band gap in HSE06 is 4.63 eV, and without phonons nothing is absorbed between the two.", "The transition across r²SCAN+rVV10's least direct gap, at Γ, is allowed: its Kane energy 2|p|²/m is 1.27 eV, as a mean over polarisations.", "Some polarisation reaches 1 per μm at 4.66 eV, and each has done so by 5.34 eV. But they don't all reach it at once until 5.58 eV.", "Up to 12 eV, the mean ε₂, smoothed by 0.1 eV, has 8 peaks, of which the lowest in energy and the most prominent are 3.4 at 4.8 eV, 2.4 at 6.2 eV, 3.3 at 7.6 eV and 2.7 at 8.1 eV.", "The remaining notes are on the crystal's structure and ground state.", "The crystal's relaxation moved far from the starting structure."]}, "run_times": {"this_property": ["HSE06 single point with band energies (36 atoms, 18 k-points, bands at 7 k-points): 31 s on 16 vCPUs (AMD EPYC).", "r²SCAN+rVV10 single point with independent-particle optics (36 atoms, 48 k-points, 24-point k-mesh for the optics, 161 bands, k·p interpolation between the k-points): 26 s on 16 vCPUs (AMD EPYC).", "r²SCAN+rVV10 single point with independent-particle optics (36 atoms, 48 k-points, 1 k-point for the optics, 56 empty bands): 25 s on 16 vCPUs (AMD EPYC).", "Together these used 22 vCPU-minutes."]}}